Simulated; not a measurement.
{"formula": "Ca13In14", "space_group": "C2/m", "property": "electric field gradients and quadrupole couplings", "method": {"name": "r²SCAN", "program": "dft", "known_error": "In our tests on 74 crystals, 83 quadrupole couplings of various elements lay typically 10% from the measured ones, and within 25% four times in five, though small ones can be far off."}, "notes": ["The gradients are for atoms at rest. Vzz is the tensor's principal value of largest size. A coupling is the size of eQVzz/h, for the isotope's tabulated quadrupole moment Q (Stone, IAEA, INDC(NDS)-0833, 2021). A site's number counts its element's sites in the structure's order.", "Spin–orbit coupling is left out, which can move the gradients at and beside In. In our tests it moved some heavy elements' by next to nothing, and Bi's in Bi₂Se₃ by over half."], "caution": "Some of these results are doubtful; see the notes after them.", "values": {"sites": {"Ca1": {"Vzz_1e21_V_per_m2": -1.95, "asymmetry": 0.24, "isotope": "43Ca", "quadrupole_coupling_size_MHz": 1.92, "highest_NQR_line_MHz": 0.41}, "Ca2": {"Vzz_1e21_V_per_m2": 1.58, "asymmetry": 0.58, "isotope": "43Ca", "quadrupole_coupling_size_MHz": 1.56, "highest_NQR_line_MHz": 0.323}, "Ca3": {"Vzz_1e21_V_per_m2": 1.16, "asymmetry": 0.24, "isotope": "43Ca", "quadrupole_coupling_size_MHz": 1.14, "highest_NQR_line_MHz": 0.243}, "Ca4": {"Vzz_1e21_V_per_m2": 1.33, "asymmetry": 0.82, "isotope": "43Ca", "quadrupole_coupling_size_MHz": 1.31, "highest_NQR_line_MHz": 0.261}, "Ca5": {"Vzz_1e21_V_per_m2": 0.97, "asymmetry": 0.55, "isotope": "43Ca", "quadrupole_coupling_size_MHz": 0.956, "highest_NQR_line_MHz": 0.198}, "In1": {"Vzz_1e21_V_per_m2": -12.4, "asymmetry": 0.25, "Vzz_axis": "along c", "isotope": "115In", "quadrupole_coupling_size_MHz": 232, "highest_NQR_line_MHz": 38.5}, "In2": {"Vzz_1e21_V_per_m2": 6.49, "asymmetry": 0.12, "Vzz_axis": "at 29° to its shortest bond (to In)", "isotope": "115In", "quadrupole_coupling_size_MHz": 121, "highest_NQR_line_MHz": 20.2}, "In3": {"Vzz_1e21_V_per_m2": -14.4, "asymmetry": 0.07, "Vzz_axis": "at 86° to its shortest bond (to In)", "isotope": "115In", "quadrupole_coupling_size_MHz": 269, "highest_NQR_line_MHz": 44.9}, "In4": {"Vzz_1e21_V_per_m2": 7.66, "asymmetry": 0.15, "Vzz_axis": "at 37° to its shortest bond (to In)", "isotope": "115In", "quadrupole_coupling_size_MHz": 143, "highest_NQR_line_MHz": 23.8}, "In5": {"Vzz_1e21_V_per_m2": 3.79, "asymmetry": 0.03, "Vzz_axis": "at 60° to its shortest bond (to In)", "isotope": "115In", "quadrupole_coupling_size_MHz": 70.7, "highest_NQR_line_MHz": 11.8}, "In6": {"Vzz_1e21_V_per_m2": -3.57, "asymmetry": 0.12, "Vzz_axis": "at 87° to its shortest bond (to In)", "isotope": "115In", "quadrupole_coupling_size_MHz": 66.6, "highest_NQR_line_MHz": 11.1}}}, "structure": {"cell": {"a": 16.029, "b": 10.195, "c": 10.079, "beta": 107.63}, "sites": [["Ca", "2a", 0, 0, 0], ["Ca", "4i", 0.1892, 0, 0.5805], ["Ca", "4i", 0.4933, 0, 0.2925], ["Ca", "8j", 0.1367, 0.2207, 0.2703], ["Ca", "8j", 0.1476, 0.2047, 0.8652], ["In", "4g", 0, 0.3403, 0], ["In", "4h", 0, 0.2249, 0.5], ["In", "4i", 0.0015, 0, 0.6813], ["In", "4i", 0.246, 0, 0.14], ["In", "4i", 0.332, 0, 0.9088], ["In", "8j", 0.166, 0.3585, 0.58]], "relaxed_in": "r²SCAN", "starting_structure": "a guess, made by putting other elements into another crystal's structure, and relaxing or resizing it with learned potentials"}, "ground_state": {"method": "r²SCAN", "program": "dft", "energy_above_hull_meV_per_atom": 38, "magnetic_order": "none"}, "notes_on_the_results": {"notes": ["By Löwdin's projections, In1's p orbital along the axis of Vzz holds 1.08 electrons, and the two across it 0.77 each on average; In3's p orbital along the axis of Vzz holds 1.10 electrons, and the two across it 0.76 each on average; In4's p orbital along the axis of Vzz holds 0.68 electrons, and the two across it 0.91 each on average. These counts move charge from anions to cations, so they compare only between sites with like neighbours, and to about 0.03 electron. In our tests such counts followed large changes of a gradient, but not always those of about 10%.", "At Ca1, Ca2, Ca3, Ca4 and Ca5, a coarser mesh of k-points may change the gradient by up to a quarter, or by 0.04 × 10²¹ V/m² where it is small.", "Where the asymmetry is near 1, Vzz's sign and axis say little."]}, "run_times": {"this_property": ["r²SCAN single point with electric field gradients, 2 runs (27 atoms): 29 s (144 k-points) and 38 s (72 k-points) on 16 vCPUs.", "r²SCAN single point (27 atoms, 135 k-points): 1.9 min on 16 vCPUs (Intel Xeon).", "Together these used 49 vCPU-minutes."]}}